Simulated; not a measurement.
{"formula": "Co3O2(BO3)", "space_group": "Pbam", "property": "relaxed structure and formation energy", "method": {"name": "r²SCAN+U (U = 2.3 eV on Co)", "program": "dft", "known_error": "On oxides and halides with a U in our tests, it missed measured formation enthalpies by 0.03 eV per atom and volumes by 1% on average. Its competing phases and elements may have used any of our builds. Put on one zero, their energies agreed within 0.13 meV per atom in nine of ten, but about one magnetic run in fifty ended in another state."}, "notes": ["A learned potential took the relaxation's first steps, and DFT finished it. No distortion of lower symmetry was looked for, except any that an order of spins or orbitals brings, so the crystal may be unstable against one.", "The hull is built from a list of measured and predicted phases of these elements, in the same method. Most of those were relaxed by a learned potential and then loosely by DFT, which in a few left the potential's cell as it was.", "The energies of the metals with a U, and of O₂, F₂ and Cl₂, each have a shift that is fitted to measured formation enthalpies.", "A label such as Co1 counts that element's sites, in the structure's order.", "The formation energy is relative to Co's fitted energy, α-rhombohedral B and O₂'s fitted energy.", "In our tests on oxides, the gap in r²SCAN with a U missed measured ones by 0.5 eV on average, and was about as often too wide as too narrow.", "r²SCAN+U can choose the wrong magnetic order, or give one to a crystal that really has none."], "caution": "Some of these results are doubtful; see the notes after them.", "structure": {"cell": {"a": 9.318, "b": 12.009, "c": 2.962}, "sites": [["Co", "2a", 0, 0, 0], ["Co", "2d", 0, 0.5, 0.5], ["Co", "4g", 0.2428, 0.3878, 0], ["Co", "4h", 0.0029, 0.7762, 0.5], ["B", "4g", 0.235, 0.6394, 0], ["O", "4g", 0.1189, 0.1415, 0], ["O", "4g", 0.1586, 0.5403, 0], ["O", "4g", 0.1608, 0.7388, 0], ["O", "4h", 0.1165, 0.3585, 0.5], ["O", "4h", 0.1249, 0.9194, 0.5]], "relaxed_in": "r²SCAN+U (U = 2.3 eV on Co)", "before_relaxation": {"source": "a measured one from the Crystallography Open Database", "space_group": "Pbam", "cell": {"a": 9.275, "b": 12.146, "c": 3.026}, "sites": [["Co", "2a", 0, 0, 0], ["Co", "2d", 0, 0.5, 0.5], ["Co", "4g", 0.2392, 0.3858, 0], ["Co", "4h", 0.0017, 0.7786, 0.5], ["B", "4g", 0.2304, 0.6391, 0], ["O", "4g", 0.1205, 0.1379, 0], ["O", "4g", 0.1536, 0.5407, 0], ["O", "4g", 0.1567, 0.7372, 0], ["O", "4h", 0.1099, 0.3583, 0.5], ["O", "4h", 0.1161, 0.9238, 0.5]]}}, "values": {"formation_energy_eV_per_atom": -1.664, "energy_above_hull_meV_per_atom": 27, "band_gap_eV": 1.73, "gap_is_direct": true, "least_direct_gap_eV": 1.73, "density_g_per_cm3": 5.36, "volume_Å3_per_atom": 9.21, "magnetic_order": "ferrimagnetic", "kind_of_order_is_decided_in_this_method": true, "net_moment_μB_per_formula_unit": 3.0, "dimensions_of_bonding": 3, "is_polar": false, "nearest_neighbours_Å": {"B–O": 1.36, "Co–O": 1.92}, "neighbours": {"Co1, Co2 and Co4": "6 O at 1.96 to 2.15 Å [CoO₆ octahedron, angles 78 to 103°]", "Co3": "6 O at 1.92 to 2.00 Å [CoO₆ octahedron, angles 81 to 101°]", "B": "3 O (1 at 1.36, 1 at 1.38 and 1 at 1.39 Å)", "O1, O2 and O3": "1 B at 1.36 to 1.39 Å and 3 Co at 1.99 to 2.15 Å", "O4": "4 Co (2 at 1.92, 1 at 1.96 and 1 at 2.02 Å)", "O5": "5 Co (2 at 1.96, 1 at 2.06 and 2 at 2.12 Å)"}, "shortest_distances_of_other_pairs_Å": {"Co–Co": 2.75}, "lowest_mixture_of_other_formulas": [{"formula": "Co4B6O13", "space_group": "I-43m", "share_of_atoms": 0.426, "formation_energy_eV_per_atom": -2.239, "structure_is_from": "the Materials Project"}, {"formula": "Co3O4", "space_group": "Fd-3m", "share_of_atoms": 0.389, "formation_energy_eV_per_atom": -1.309, "structure_is_from": "the Materials Project"}, {"formula": "CoO", "space_group": "P6_3mc", "share_of_atoms": 0.185, "formation_energy_eV_per_atom": -1.233, "structure_is_from": "the Materials Project"}], "energy_above_that_mixture_meV_per_atom": 27}, "measured": ["Measured at an unlisted temperature: a = 9.275 Å, b = 12.146 Å and c = 3.026 Å (Norrestam et al., Zeitschrift für Kristallographie 189, 33, 1989; COD 8103454). The relaxed volume is 2.8% smaller. In the measured cell, the relaxed fractional coordinates put every atom within 0.10 Å of its measured place.", "The measured magnetic order is ferrimagnetic, by neutron diffraction, at low temperature (quoted by Kazak et al., arXiv:2009.05725, 2020).", "The measured ordered moment of its Co atoms is 3.8 μB, the largest of four cobalt sites, at a low temperature, by neutron diffraction (quoted by Kazak et al., arXiv:2009.05725, 2020).", "The measured Curie temperature is 42 K (quoted by Kazak et al., arXiv:2009.05725, 2020).", "The measured direction of the moments is along the 12.1 Å axis, at a low temperature, by neutron diffraction (quoted by Kazak et al., arXiv:2009.05725, 2020).", "A real order can be non-collinear, or repeat over a longer distance than any of the few arrangements that are calculated.", "An ordered moment that is measured by neutrons includes the orbital part, and in an antiferromagnet is lowered by zero-point fluctuations of the spins, while a calculated one is the spin within a sphere.", "Measured: volume 9.17 Å³/atom (diffraction).", "Measured: volume 9.47 Å³/atom (diffraction)."], "notes_on_the_results": {"notes": ["Through its 6 O, each Co shares edges with 6 to 8 Co, and corners with 2 to 4 Co (Co–O–Co 113 to 164°) and 2 to 4 B. Through its 3 O, B shares corners with 9 Co.", "The CoO in the mixture lies 4 meV per atom below its usual form, which is in space group Fm-3m (COD 1533087).", "Another structure of this formula, one built by analogy with a form of Fe₃BO₅, in space group P2/m, lies 17 meV per atom above the crystal.", "The relaxed crystal is itself among the listed phases, one from the Materials Project, and the Materials Project or the COD lists a sample in its space group.", "Occupations of the d shells' natural orbitals, out of 1 for each spin, with U = 2.3 eV on Co: Co1, majority 1.00 × 3, 0.99, 0.98 and minority 0.99 × 2, 0.13, 0.12, 0.05; Co2, majority 1.00 × 4, 0.99 and minority 0.99 × 2, 0.15, 0.09, 0.04; Co3, majority 1.00 × 2, 0.99, 0.38, 0.29 and minority 1.00 × 2, 0.99, 0.33, 0.25; Co4, majority 1.00 × 3, 0.99 × 2 and minority 0.99, 0.98, 0.15, 0.10, 0.04.", "The electrons with a U may settle in several states, and this is the lowest that a search found in this cell.", "The band gap is direct, at Γ. Both edges of the gap belong to the majority spin."]}, "run_times": {"relaxation_and_ground_state": ["The learned potential PET-OMat, first guess at the structure, which DFT may not use (36 atoms): 10 s on 4 vCPUs (AMD EPYC).", "r²SCAN+U single point, 18 runs (36 atoms): from 20 s (28 k-points, light settings) to 94 s (24 k-points, spin-polarised) on 4 vCPUs, summing to 13 min.", "r²SCAN+U single point, 50 runs (spin-polarised): from 9 s (36 atoms, 28 k-points, light settings) to 2.3 min (72 atoms, 16 k-points, light settings) on 16 vCPUs (AMD EPYC), summing to 21 min.", "r²SCAN+U search for the lowest filling of the orbitals, 3 runs (36 atoms, 10 k-points, spin-polarised, light settings): 32 s to 44 min each on 4 vCPUs, summing to 84 min.", "r²SCAN+U relaxation, 2 runs (36 atoms, spin-polarised): 31 s (28 k-points, 8 steps) and 70 s (120 k-points, 7 steps) on 16 vCPUs (AMD EPYC).", "r²SCAN+U single point with band energies, 2 runs (36 atoms, 120 k-points, spin-polarised): 30 s (bands at 4 k-points) and 45 s (bands at 65 k-points) on 16 vCPUs (AMD EPYC).", "Together these used 13 vCPU-hours."]}}